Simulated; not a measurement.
{"title": "Selective deposition: binding and first reactions of MoO₂Cl₂ [dichlorodioxomolybdenum] on Si(100)-(2×1), with one OH and one H on each dimer, and every OH on the same side of the row", "notation": "A star marks what is bound to the surface. ·H marks a molecule or ligand that has taken up a hydrogen.", "series": [{"series": "Selective deposition: MoO₂Cl₂ [dichlorodioxomolybdenum] on each surface", "what_changes": "the surface"}, {"series": "Selective deposition: each precursor on Si(100)-(2×1), with one OH and one H on each dimer, and every OH on the same side of the row", "what_changes": "the precursor"}], "method": {"slab": "The slab was cut from the bulk crystal, with 7 atomic layers and an H-capped back. The lowest 2 layers and their H are held. The best arrangements from annealing with the learned potential PET-MAD-S were at most 0.01 eV lower in DFT. For this record DFT relaxed all but the 32 held atoms of the slab's 84 (Si₅₆H₂₄O₄), in a periodic cell of 10.87 by 10.87 Å at 90° (1.18 nm²) that is 30 Å high.", "dft": "Plane-wave PAW DFT, with a cutoff of 540 eV (around which the plane waves fade out), a 2×2 mesh of k-points shifted from Γ by 0.5 and 0.5 of a step, Gaussian smearing of 0.01 eV and a dipole correction. Each gas is one molecule in a box, at the same cutoff. Structures were converged on r²SCAN+rVV10's own forces, to 0.03 eV/Å unless a doubt says otherwise, by our optimiser, in which a learned potential only chooses the next point. Each energy is then a single point with a search for lower electronic states, magnetic ones included. The values in HSE06-D3(BJ), optB88-vdW and rev-vdW-DF2 are such single points on r²SCAN+rVV10's structures, and not those methods' own minima or saddles. ωB97M-V was run only where r²SCAN+rVV10 gives the slab a gap of over 1.2 eV in all the states concerned.", "search_for_poses": "Poses of the whole molecule were proposed by the learned potential PET-MAD-S 1.6.0 and another learned potential, from 208 starts and by brief heating. DFT relaxed 6 of the lowest. The bound state is the lowest that stayed whole, of those and of the reactions' own starts, and a lower one may exist.", "search_for_reactions": "The sorts of reaction were chosen by rule, from the molecule's groups and the face's sites. Each was searched with the potential PET-MAD (PET-MAD-S 1.6, learned from r²SCAN without spin), with D3(BJ) added, from many docked starts at a few sites of each kind and from the lowest poses, by climbing from half-made bonds and by driving them. A second search with a learned potential proposed further paths. DFT followed the likeliest paths of the likeliest sorts, going by their tops and by how firmly their products are held. A product is its own path's, and a lower one may lie at another site. A saddle has a negative curvature in DFT, and was followed down on both sides. No barrier was searched for between the gas, the bound state and a path's own start. A lower path, or another reaction altogether, may exist.", "warnings": "The optimiser's points go through the program's interface for dynamics, which can warn of a trajectory's energy whenever the search jumps to an unrelated structure. A real change of electronic state at a given structure shows against its single point, and is then listed as a doubt.", "states": "All of these are r²SCAN+rVV10's, unless a key names another method. An atom's number is its place in the cell, and a bonded neighbour is any atom within about 1.3 times the sum of the covalent radii, which at a saddle can be a mere contact. Energies count from the surface before the step, with any arriving gas far away. An imaginary wavenumber is from DFT's curvature along a direction that the optimiser's model gave, so its size is a lower limit. Bader's charges are left out where their basins were doubtful, and on a slab with covalent bonds between like atoms, where their signs can mislead. Löwdin's are on another scale, and are too positive by the electrons that their orbitals miss, as their mean shows. Atoms' moments are Hirshfeld's. A slab's gap and edges are those of the whole thin slab at its k-points, surface states and underside included, so they aren't the material's own. Those points omit Γ, so they can overstate even the slab's gap, and serve only to compare states. Where a molecule has no bound empty level, its LUMO is a state of its box. The dipole is the whole cell's, and is positive where its positive end is on top. Lists of vibrations hold the other atoms still, and so can give a smaller imaginary one. Positions are those of the molecule and the atoms that hold it, with the vacuum along +z."}, "known_errors": ["This method's transition states missed our check against measurements: r²SCAN+rVV10 put 18 of 19, mostly of small molecules on silicon and metals, lower against the gas than experiments do, and was off by 0.38 eV on average (76% of their mean size, or 3.7 decades in a rate at 250 °C), and rev-vdW-DF2 by 0.30 eV (59%). A second check judged r²SCAN+rVV10's mean errors by pass marks that we fixed beforehand. Its measurements are mostly of small molecules, and its desorptions mostly of weakly bound ones, near 200 K. The 55 free-energy barriers to desorption from metals were 22% off, mostly too high, which passes, but is no better than guessing one value for all (rev-vdW-DF2 was 30% off, mostly too low, and misses). Without Au and Ag r²SCAN+rVV10's error is 32%, which would miss. The 31 on bare oxides and graphite were 18% off, which passes (rev-vdW-DF2 was 29% off, and misses). The 20 prefactors of desorption were 1.5 decades off, mostly too high, which only just passes, but is no better than guessing one value for all. The 16 free-energy barriers to a first reaction on metals were 26% off, mostly too low, which misses (rev-vdW-DF2 was 26% off, mostly too low, and misses). The 14 free-energy barriers to a layer's decomposition on metals were 51% off, mostly too high, which misses, and is no better than guessing one value for all (rev-vdW-DF2 was 50% off, and misses). The worst was four times too high, in a perfect layer that left its fragments no free site, and 3 more layers gave no value. The 10 chances that a precursor reacts at a collision were 4.2 decades off, too high in 8, which misses, and is no better than guessing one value for all (rev-vdW-DF2 was 4.0 decades off, too high in 8, and misses). About half of those references are our estimates from the dose that saturates a face, whereas the calculation is for its best site. The 12 chances that H₂ or CH₄ reacts at a collision with a metal were 1.6 decades off, too high in 12, which passes (rev-vdW-DF2 was 1.0 decades off, too high in 10, and passes). The 43 full layers' densities were 27% off, which misses. On metals the outcome was right for 42 of 43 molecules that react on heating, and 18 of 27 that leave whole, which misses. Another 5 of its slowest cases hadn't ended. No rate was checked for a precursor of Mo, Ru or Hf, on a native oxide, or for any precursor on a layer.", "In r²SCAN+rVV10, 39 bound states moved by 0.02 eV on average (1% of the binding), and by 0.2 eV at most. The tops of 34 fastest reactions moved by 0.11 eV (11% of the barrier): four were lower by 0.1 to 0.5 eV, and three were higher, the worst by 0.8 and 1.2 eV. Once a slower reaction's top fell by 0.5 eV, which made it the fastest. Both searches share their potentials and their rules for sites, so they can miss the same path.", "Outside the rates, energies are electronic ones, extrapolated to no smearing, with no zero-point, thermal or entropy terms and no spin–orbit coupling. They hold for this slab and coverage, and the slab's size wasn't varied for this case.", "The face is one ideal slab, without steps, defects or impurities other than any that its description names, and it carries one such molecule in each cell.", "These are calculated steps on ideal slabs, and no forecast of whether or where a film grows, even where the methods agree. A rule that we built on such steps called 22 of 50 published cases of selective deposition rightly (44%), where always saying “no selectivity” gets 25."], "binding": {"value": {"quantity": "adsorption energy, which is negative where it binds. With its sign turned it's the barrier to desorption, if none lies in the way of adsorption", "eV": {"r²SCAN+rVV10": -0.95, "HSE06-D3(BJ)": -1.05, "optB88-vdW": -0.98, "rev-vdW-DF2": -0.83}, "agreement": "The slab's 4 methods with dispersion agree on the sign, and span 0.22 eV, or 23% of r²SCAN+rVV10's value."}, "relaxed_poses_above_the_lowest_in_r²SCAN+rVV10_eV": "0.00 (it reacted), 0.03 (it reacted), 0.45, 0.54, 0.60, 0.61. These are the relaxations' own energies, before any search for a lower magnetic state.", "held_by": "1 bond between its Mo and the face's O, 1 hydrogen bond between its O and the face's H and 1 hydrogen bond between its Cl and the face's H", "shortest_distances_Å": {"its Mo to the face's O": 2.26, "its O to the face's H": 1.91, "its Cl to the face's H": 2.51}, "its_most_stretched_bond": "Mo–Cl, by 3%", "states": {"the surface alone": {"bonded_neighbours_Å": {"H74": "O73 0.96", "O75": "H76 0.96, Si50 1.67"}, "loewdin_charges_e": {"H74": 0.43, "O75": -0.75, "mean of all atoms": 0.04}, "gap_eV": {"r²SCAN+rVV10": 1.54, "HSE06-D3(BJ)": 1.99}, "band_edges_from_the_vacuum_eV": {"r²SCAN+rVV10": {"highest_filled": -4.92, "lowest_empty": -3.38}, "HSE06-D3(BJ)": {"highest_filled": -5.22, "lowest_empty": -3.23}}, "dipole_e_Å": 0.22}, "the free molecule": {"bonded_neighbours_Å": {"Mo85": "O87 1.68, O86 1.68, Cl89 2.25, Cl88 2.25", "O86": "Mo85 1.68"}, "loewdin_charges_e": {"Mo85": 1.56, "O86": -0.41, "mean of all atoms": 0.04}, "homo_lumo_gap_eV": {"r²SCAN+rVV10": 4.18, "HSE06-D3(BJ)": 5.28}}, "the bound molecule": {"bonded_neighbours_Å": {"H74": "O73 0.97", "O75": "H76 0.98, Si50 1.73, Mo85 2.26", "Mo85": "O86 1.69, O87 1.69, O75 2.26, Cl89 2.27, Cl88 2.32", "O86": "Mo85 1.69"}, "loewdin_charges_e": {"H74": 0.41, "O75": -0.71, "Mo85": 1.58, "O86": -0.45, "mean of all atoms": 0.04}, "gap_eV": {"r²SCAN+rVV10": 0.67, "HSE06-D3(BJ)": 1.24}, "dipole_e_Å": -0.09}}, "vibrations": {"method": "r²SCAN+rVV10, harmonic, with imaginary wavenumbers written as negative", "moving_atoms": "H2Cl2MoO3", "zero_point_energy_less_the_reactants_eV": 0.05, "wavenumbers_per_cm": [3564, 3519, 1102, 980, 946, 932, 603, 556, 533, 416, 397, 365, 324, 284, 249, 210, 164, 139, 105, 85, 63, 52, 38, 24]}, "positions_Å": "Si50 5.99 7.67 14.87; O73 2.54 5.09 16.48; H74 3.10 5.52 17.15; O75 5.68 8.32 16.44; H76 6.30 9.04 16.69; Mo85 3.74 8.42 17.58; O86 4.09 6.85 18.09; O87 3.07 8.33 16.02; Cl88 4.93 10.23 18.42; Cl89 1.89 8.92 18.81"}, "reactions": [{"sort": "exchange of its Cl with the face's O–H", "equation": "O–H* + MoO₂Cl₂ → O–MoO₂Cl* + HCl", "reacting_bonds": {"where_the_path's_search_began": "at an OH bonded to one Si, with that group's own hydrogen", "bonds_to_form": ["H74–Cl89", "Mo85–O73"], "bonds_to_break": ["O73–H74"], "bonds_free_to_break_or_stay": ["Mo85–Cl89"]}, "outcome": "One saddle was found on the path.", "clusters": "A value “on a cluster” is the slab's in HSE06-D3(BJ), plus the named method's less HSE06-D3(BJ)'s on H8Cl2MoO4Si3, which is cut from each structure around the reacting atoms, with H on its 6 cut bonds. A gas is its own cluster. Those runs are the DFT code's, all-electron and scalar-relativistic, with the functionals in x2c-TZVPPall with added diffuse functions, and with no counterpoise correction. CCSD(T) is on restricted Hartree–Fock orbitals, with a frozen core and frozen natural orbitals, in x2c-TZVPPall, and MP2 adds the step to x2c-QZVPPall with diffuse functions, without extrapolating. Whatever the cluster leaves out, such as most of a molecule's binding by dispersion, stays the hybrid's. As a test of the cut, the change from r²SCAN+rVV10 to HSE06-D3(BJ) in the barrier differs by 0.01 eV between cluster and slab, or 1% of that value.", "values": [{"quantity": "barrier, from the bound molecule to the highest saddle", "eV": {"r²SCAN+rVV10": 0.7, "HSE06-D3(BJ)": 0.76, "optB88-vdW": 0.72, "rev-vdW-DF2": 0.69}, "agreement": "The slab's 4 methods with dispersion span 0.07 eV, or 10% of r²SCAN+rVV10's value."}, {"quantity": "energy of the highest saddle, from the reactants apart", "eV": {"r²SCAN+rVV10": -0.24, "HSE06-D3(BJ)": -0.29, "optB88-vdW": -0.26, "rev-vdW-DF2": -0.13, "ωB97M-V on a cluster": -0.33}, "agreement": "The slab's 4 methods with dispersion agree on the sign, and span 0.16 eV, or 67% of r²SCAN+rVV10's value."}, {"quantity": "reaction energy with all the products on the surface, from the reactants apart", "eV": {"r²SCAN+rVV10": -0.35, "HSE06-D3(BJ)": -0.45, "optB88-vdW": -0.4, "rev-vdW-DF2": -0.25, "ωB97M-V on a cluster": -0.57}, "agreement": "The slab's 4 methods with dispersion agree on the sign, and span 0.20 eV, or 57% of r²SCAN+rVV10's value."}, {"quantity": "reaction energy with the by-product in the gas, from the reactants apart", "eV": {"r²SCAN+rVV10": -0.21, "HSE06-D3(BJ)": -0.34, "optB88-vdW": -0.27, "rev-vdW-DF2": -0.16, "ωB97M-V on a cluster": -0.41}, "agreement": "The slab's 4 methods with dispersion agree on the sign, and span 0.18 eV, or 86% of r²SCAN+rVV10's value."}, {"quantity": "desorption energy of the by-product, which includes the surface's relaxation afterwards, with no barrier searched for", "eV": {"r²SCAN+rVV10": 0.15, "HSE06-D3(BJ)": 0.11, "optB88-vdW": 0.14, "rev-vdW-DF2": 0.09, "ωB97M-V on a cluster": 0.16}, "agreement": "The slab's 4 methods with dispersion agree on the sign, and span 0.06 eV, or 40% of r²SCAN+rVV10's value."}], "notes": ["CCSD(T) on a cluster gave no energy for the arriving gas. Its T₁ diagnostic of 0.025 is too large for one reference to be trusted."], "states": [{"state": "the path's start", "is": "a minimum", "energy_eV": -0.8, "lengths_Å": {"H74–Cl89": 2.31, "Mo85–O73": 2.27, "O73–H74": 0.97, "Mo85–Cl89": 2.4}, "bonded_neighbours_Å": {"O73": "H74 0.97, Si49 1.73, Mo85 2.27", "H74": "O73 0.97", "Mo85": "O86 1.67, O87 1.71, O73 2.27, O83 2.55, Cl88 2.28, Cl89 2.40", "Cl89": "Mo85 2.40"}, "loewdin_charges_e": {"O73": -0.71, "H74": 0.41, "Mo85": 1.58, "Cl89": -0.42, "mean of all atoms": 0.04}, "gap_eV": {"r²SCAN+rVV10": 1.16, "HSE06-D3(BJ)": 1.77}, "dipole_e_Å": -0.26, "other_bonds_since_the_reactants": "O83–Mo85 formed"}, {"state": "the saddle", "is": "a saddle", "energy_eV": -0.24, "lengths_Å": {"H74–Cl89": 1.42, "Mo85–O73": 2.01, "O73–H74": 1.38, "Mo85–Cl89": 2.81}, "angles_deg": {"O73–H74–Cl89": 147, "Mo85–Cl89–H74": 59, "H74–O73–Mo85": 89, "Cl89–Mo85–O73": 65}, "imaginary_wavenumber_per_cm": 348, "bonded_neighbours_Å": {"O73": "Si49 1.69, Mo85 2.01", "H74": "Cl89 1.42", "Mo85": "O86 1.68, O87 1.69, O73 2.01, O83 2.49, Cl88 2.31, Cl89 2.81", "Cl89": "H74 1.42, Mo85 2.81"}, "loewdin_charges_e": {"O73": -0.74, "H74": 0.28, "Mo85": 1.64, "Cl89": -0.28, "mean of all atoms": 0.04}, "gap_eV": {"r²SCAN+rVV10": 1.35, "HSE06-D3(BJ)": 1.94}, "dipole_e_Å": -0.22, "other_bonds_since_the_reactants": "O83–Mo85 formed"}, {"state": "the path's end", "is": "a minimum", "energy_eV": -0.35, "lengths_Å": {"H74–Cl89": 1.29, "Mo85–O73": 1.89, "O73–H74": 2.56, "Mo85–Cl89": 3.26}, "bonded_neighbours_Å": {"O73": "Si49 1.67, Mo85 1.89", "H74": "Cl89 1.29", "Mo85": "O86 1.68, O87 1.69, O73 1.89, O83 2.55, Cl88 2.32", "Cl89": "H74 1.29"}, "loewdin_charges_e": {"O73": -0.74, "H74": 0.27, "Mo85": 1.66, "Cl89": -0.15, "mean of all atoms": 0.04}, "gap_eV": {"r²SCAN+rVV10": 1.55, "HSE06-D3(BJ)": 1.99}, "dipole_e_Å": -0.18, "other_bonds_since_the_reactants": "O83–Mo85 formed"}, {"state": "the surface after the step", "is": "a minimum", "lengths_Å": {"Mo85–O73": 1.86}, "bonded_neighbours_Å": {"O73": "Si49 1.68, Mo85 1.86", "Mo85": "O86 1.68, O87 1.69, O73 1.86, Cl88 2.28"}, "loewdin_charges_e": {"O73": -0.71, "Mo85": 1.67, "mean of all atoms": 0.04}, "gap_eV": {"r²SCAN+rVV10": 1.54, "HSE06-D3(BJ)": 1.99}, "band_edges_from_the_vacuum_eV": {"r²SCAN+rVV10": {"highest_filled": -5.33, "lowest_empty": -3.78}, "HSE06-D3(BJ)": {"highest_filled": -5.59, "lowest_empty": -3.61}}, "dipole_e_Å": -0.04}, {"state": "the leaving gas", "is": "a molecule of HCl", "lengths_Å": {"H74–Cl89": 1.28}, "bonded_neighbours_Å": {"H74": "Cl89 1.28", "Cl89": "H74 1.28"}, "loewdin_charges_e": {"H74": 0.28, "Cl89": -0.19, "mean of all atoms": 0.05}, "homo_lumo_gap_eV": {"r²SCAN+rVV10": 7.77, "HSE06-D3(BJ)": 8.29}}], "vibrations_at_its_top": {"method": "r²SCAN+rVV10, harmonic, with imaginary wavenumbers written as negative", "moving_atoms": "H2Cl2MoO4", "zero_point_energy_less_the_reactants_eV": -0.1, "wavenumbers_per_cm": [3769, 1510, 1015, 975, 950, 793, 740, 679, 611, 413, 373, 333, 304, 294, 272, 212, 199, 180, 163, 125, 101, 99, 83, 50, 43, 32, -340]}, "positions_Å": {"the saddle": "Si49 3.21 4.83 14.91; O73 2.65 4.94 16.50; H74 3.05 4.20 17.59; O83 0.45 2.89 16.47; Mo85 0.86 5.17 17.36; O86 1.13 6.63 18.14; O87 0.01 5.60 15.96; Cl88 -0.73 4.30 18.79; Cl89 2.68 3.65 18.85", "the surface after the step": "Si49 3.24 4.85 14.90; O73 2.74 5.10 16.49; Mo85 1.19 5.50 17.44; O86 1.47 7.03 18.08; O87 -0.10 5.68 16.37; Cl88 0.72 4.21 19.26"}}, {"sort": "addition of the face's Si–H to its oxo ligand", "equation": "Si–H* + MoO₂Cl₂ → Si–(MoO₂Cl₂·H)*", "reacting_bonds": {"where_the_path's_search_began": "at a SiH bonded to three Si, with that group's own hydrogen", "bonds_to_form": ["H80–Mo85", "O86–Si54"], "bonds_to_break": ["Si54–H80"]}, "outcome": "One saddle was found on the path.", "values": [{"quantity": "barrier, from the bound molecule to the highest saddle", "eV": {"r²SCAN+rVV10": 1.07, "HSE06-D3(BJ)": 1.1, "optB88-vdW": 1.03, "rev-vdW-DF2": 0.99}, "agreement": "The slab's 4 methods with dispersion span 0.11 eV, or 10% of r²SCAN+rVV10's value."}, {"quantity": "energy of the highest saddle, from the reactants apart", "eV": {"r²SCAN+rVV10": 0.12, "HSE06-D3(BJ)": 0.06, "optB88-vdW": 0.05, "rev-vdW-DF2": 0.17}, "agreement": "The slab's 4 methods with dispersion agree on the sign, and span 0.12 eV, or 100% of r²SCAN+rVV10's value."}, {"quantity": "reaction energy with all the products on the surface, from the reactants apart", "eV": {"r²SCAN+rVV10": -0.83, "HSE06-D3(BJ)": -0.99, "optB88-vdW": -0.85, "rev-vdW-DF2": -0.7}, "agreement": "The slab's 4 methods with dispersion agree on the sign, and span 0.29 eV, or 35% of r²SCAN+rVV10's value."}], "states": [{"state": "the saddle", "is": "a saddle", "energy_eV": 0.12, "lengths_Å": {"H80–Mo85": 1.85, "O86–Si54": 1.99, "Si54–H80": 1.68}, "angles_deg": {"Si54–H80–Mo85": 107, "H80–Si54–O86": 76}, "imaginary_wavenumber_per_cm": 77, "bonded_neighbours_Å": {"Si54": "H80 1.68, O86 1.99, Si46 2.35, Si45 2.43, Si55 2.47", "H80": "Si54 1.68, Mo85 1.85", "Mo85": "O87 1.70, O86 1.78, H80 1.85, Cl89 2.27, Cl88 2.31", "O86": "Mo85 1.78, Si54 1.99"}, "loewdin_charges_e": {"Si54": 0.36, "H80": -0.1, "Mo85": 1.47, "O86": -0.56, "mean of all atoms": 0.04}, "gap_eV": {"r²SCAN+rVV10": 0.51, "HSE06-D3(BJ)": 0.9}, "dipole_e_Å": -0.28}, {"state": "the path's end", "is": "a minimum", "energy_eV": -0.83, "lengths_Å": {"H80–Mo85": 1.69, "O86–Si54": 1.67, "Si54–H80": 3.17}, "bonded_neighbours_Å": {"Si54": "O86 1.67, Si45 2.35, Si46 2.35, Si55 2.44", "H80": "Mo85 1.69", "Mo85": "O87 1.66, O86 1.85, H80 1.69, Cl89 2.31, Cl88 2.32", "O86": "Si54 1.67, Mo85 1.85"}, "loewdin_charges_e": {"Si54": 0.53, "H80": -0.14, "Mo85": 1.45, "O86": -0.63, "mean of all atoms": 0.04}, "gap_eV": {"r²SCAN+rVV10": 0.57, "HSE06-D3(BJ)": 1.06}, "dipole_e_Å": -0.29}]}, {"sort": "addition of the face's O–H to its oxo ligand", "equation": "O–H* + MoO₂Cl₂ → O–MoOCl₂(OH)*", "outcome": "The path that DFT followed, whose products are given, has its saddle 0.15 eV higher in r²SCAN+rVV10. Another proposed top converged to a lower conformer of that saddle, at the same site or an equivalent one. It wasn't followed down, and is given as an approximate top.", "doubts": ["Some of these results are doubtful; see the notes after them."], "values": [{"quantity": "barrier, from the bound molecule to the approximate top", "eV": {"r²SCAN+rVV10": 1.05, "HSE06-D3(BJ)": 1.22, "optB88-vdW": 1.07, "rev-vdW-DF2": 1.03}, "agreement": "The slab's 4 methods with dispersion span 0.19 eV, or 18% of r²SCAN+rVV10's value."}, {"quantity": "energy of the approximate top, from the reactants apart", "eV": {"r²SCAN+rVV10": 0.1, "HSE06-D3(BJ)": 0.17, "optB88-vdW": 0.09, "rev-vdW-DF2": 0.2}, "agreement": "The slab's 4 methods with dispersion agree on the sign, and span 0.11 eV, or 110% of r²SCAN+rVV10's value."}, {"quantity": "reaction energy with all the products on the surface, from the reactants apart", "eV": {"r²SCAN+rVV10": -0.91, "HSE06-D3(BJ)": -0.97, "optB88-vdW": -0.95, "rev-vdW-DF2": -0.82}, "agreement": "The slab's 4 methods with dispersion agree on the sign, and span 0.15 eV, or 16% of r²SCAN+rVV10's value."}], "states": [{"state": "the approximate top", "lengths_Å": {"H76–O86": 1.13, "Mo85–O75": 2.3, "O75–H76": 1.32}, "bonded_neighbours_Å": {"O75": "Si50 1.64, Mo85 2.30", "H76": "O86 1.13, Mo85 2.11", "Mo85": "O87 1.67, O86 1.81, O75 2.30, O81 2.38, H76 2.11, Cl89 2.25, Cl88 2.30", "O86": "H76 1.13, Mo85 1.81"}, "loewdin_charges_e": {"O75": -0.82, "H76": 0.38, "Mo85": 1.6, "O86": -0.52, "mean of all atoms": 0.04}, "gap_eV": {"r²SCAN+rVV10": 0.42, "HSE06-D3(BJ)": 0.93}, "dipole_e_Å": -0.1}, {"state": "the path's end", "is": "a minimum", "energy_eV": -0.91, "lengths_Å": {"H74–O86": 0.99, "Mo85–O73": 1.85, "O73–H74": 2.78}, "bonded_neighbours_Å": {"O73": "Si49 1.65, Mo85 1.85", "H74": "O86 0.99", "Mo85": "O87 1.66, O73 1.85, O86 1.87, Cl88 2.29, Cl89 2.40", "O86": "H74 0.99, Mo85 1.87"}, "loewdin_charges_e": {"O73": -0.68, "H74": 0.41, "Mo85": 1.66, "O86": -0.62, "mean of all atoms": 0.04}, "gap_eV": {"r²SCAN+rVV10": 0.63, "HSE06-D3(BJ)": 1.07}, "dipole_e_Å": -0.36}], "notes_on_the_results": {"doubts": ["Its saddle is DFT's version of a proposed path's top, and wasn't joined to the reactants and the product, so a higher one may lie on the way."]}}, {"sort": "a reaction in which the face's Si–Si bond parts", "equation": "MoO₂Cl₂ → MoOCl₂(H)* + O*, with what it took from the face in brackets", "reacting_bonds": {"where_the_path's_search_began": "as in a pose that reacted while it was relaxed", "bonds_to_form": ["O86–Si50"], "bonds_to_break": ["Si50–Si53"], "pairs_that_the_search_drew_together": ["Mo85–Si53"]}, "outcome": "One saddle was found on the path.", "doubts": ["Some of these results are doubtful; see the notes after them."], "values": [{"quantity": "barrier, from the bound molecule to the highest saddle", "eV": {"r²SCAN+rVV10": 1.21, "HSE06-D3(BJ)": 1.13, "optB88-vdW": 1.24, "rev-vdW-DF2": 1.22}, "agreement": "The slab's 4 methods with dispersion span 0.11 eV, or 9% of r²SCAN+rVV10's value."}, {"quantity": "energy of the highest saddle, from the reactants apart", "eV": {"r²SCAN+rVV10": 0.26, "HSE06-D3(BJ)": 0.08, "optB88-vdW": 0.27, "rev-vdW-DF2": 0.39}, "agreement": "The slab's 4 methods with dispersion agree on the sign, and span 0.31 eV, or 119% of r²SCAN+rVV10's value."}, {"quantity": "reaction energy with all the products on the surface, from the reactants apart", "eV": {"r²SCAN+rVV10": -2.15, "HSE06-D3(BJ)": -2.48, "optB88-vdW": -1.99, "rev-vdW-DF2": -1.81}, "agreement": "The slab's 4 methods with dispersion agree on the sign, and span 0.67 eV, or 31% of r²SCAN+rVV10's value."}], "states": [{"state": "the saddle", "is": "a saddle", "energy_eV": 0.26, "lengths_Å": {"O86–Si50": 1.74, "Si50–Si53": 2.61, "Mo85–Si53": 3.1}, "angles_deg": {"Si53–Si50–O86": 69}, "imaginary_wavenumber_per_cm": 83, "bonded_neighbours_Å": {"Si50": "O75 1.67, O86 1.74, Si42 2.37, Si41 2.49, Si53 2.61", "Si53": "H79 1.56, Si44 2.32, Si45 2.35, Si50 2.61, Mo85 3.10", "Mo85": "O87 1.66, O86 1.88, H79 1.98, Cl88 2.28, Cl89 2.33, Si53 3.10", "O86": "Si50 1.74, Mo85 1.88"}, "loewdin_charges_e": {"Si50": 0.91, "Si53": 0.23, "Mo85": 1.43, "O86": -0.69, "mean of all atoms": 0.04}, "moments_muB": {"cell": 0.0, "Mo85": 0.65, "Si53": -0.21}, "gap_eV": {"r²SCAN+rVV10": 0.34, "HSE06-D3(BJ)": 0.72}, "dipole_e_Å": -0.39, "other_bonds_since_the_reactants": "H79–Mo85 formed"}, {"state": "the path's end", "is": "a minimum", "energy_eV": -2.15, "lengths_Å": {"O86–Si50": 1.64, "Si50–Si53": 3.14, "Mo85–Si53": 2.56}, "bonded_neighbours_Å": {"Si50": "O75 1.64, O86 1.64, Si41 2.35, Si42 2.36", "Si53": "O86 1.65, Si44 2.35, Si45 2.37, Mo85 2.56", "Mo85": "O87 1.69, O83 2.31, H79 1.69, Cl89 2.32, Cl88 2.33, Si53 2.56", "O86": "Si50 1.64, Si53 1.65"}, "loewdin_charges_e": {"Si50": 1.11, "Si53": 0.59, "Mo85": 1.18, "O86": -0.79, "mean of all atoms": 0.04}, "gap_eV": {"r²SCAN+rVV10": 1.13, "HSE06-D3(BJ)": 1.81}, "dipole_e_Å": -0.2, "other_bonds_since_the_reactants": "Si53–O86, H79–Mo85 and O83–Mo85 formed, and Si53–H79 and Mo85–O86 parted"}], "notes_on_the_results": {"doubts": ["By the path's end, Si53–O86, H79–Mo85 and O83–Mo85 formed, and Si53–H79 and Mo85–O86 parted too. The energies include that."]}}], "other_sorts_that_were_searched": [{"sort": "exchange of its Cl with the face's Si–H", "equation": "Si–H* + MoO₂Cl₂ → Si–MoO₂Cl* + HCl", "outcome": "The potential ranked it behind those above, so DFT didn't follow it."}, {"sort": "a swap of its Cl for the hydrogen of the face's Si–H", "equation": "Si–H* + MoO₂Cl₂ → Si–Cl* + MoHO₂Cl", "outcome": "The potential ranked it behind those above, so DFT didn't follow it."}], "rates": {"about": "Rates are by transition-state theory, from each named method's energies on r²SCAN+rVV10's structures, with a value for each temperature. The spread is the range of the methods' logarithms. rev-vdW-DF2 and optB88-vdW are close kin, so their agreement shows little. Gases are ideal, with their translation, rigid rotation, symmetry number and spin. Calculated vibrations are r²SCAN+rVV10's harmonic ones, of the whole molecule and of the surface's light atoms that it engages. A small imaginary one counts as real, and any under 50 cm⁻¹ is raised to that. Estimated vibrations come from a rule of ours, which turns a gas's rigid motions into soft vibrations and is fitted to calculated ones, so their prefactors are only typical ones. On 919 calculated states, most of them outside that fit, it misses the free energy's thermal part by 12% on average (about 13-fold in a rate at 280 °C), and by far more with bulky ligands, so it's shifted to match a like calculated state where there is one. Every site is taken to cover 0.2 nm², to match the calculated one, to ignore its neighbours and to trap each molecule that strikes it while it's empty. Desorption follows from that by detailed balance. “At once” marks a constant over kT/h, about 10¹³ s⁻¹, where this theory fails and no spread is given. A reaction's rate is how fast an unreacted site is converted for good, if that were its only reaction. A product can fall back until its by-product leaves, or until a further step uses it up, which is assumed to take a second. Only the time that a site spends unreacted is counted, so a rate can exceed that step's. The rate includes the wait for a molecule, so it can't exceed the collisions, and methods that all reach that limit may still differ on the barrier. Tunnelling, other conformers and a weakly bound molecule's free gliding are left out, so the spread isn't the whole error. These are single steps on an ideal face, and not rates of growth.", "celsius": [150, 250, 350, 450], "gas_pressure_Pa": 10, "log10_collisions_with_a_site_per_second": [4.3, 4.2, 4.2, 4.1], "the_whole_molecule": {"vibrations": "calculated", "entropy_of_adsorption_J_per_mol_K_at_250_C_and_1_bar": -193, "desorption": {"log10_prefactor_per_second_at_250_C": 18.1, "arrhenius_activation_energy_eV_at_250_C": {"r²SCAN+rVV10": 0.84, "rev-vdW-DF2": 0.72, "optB88-vdW": 0.87, "HSE06-D3(BJ)": 0.94}, "log10_rate_constant_per_second": {"r²SCAN+rVV10": [8.1, 10.0, 11.3, 12.2], "rev-vdW-DF2": [9.5, 11.1, 12.2, 13.0], "optB88-vdW": [7.7, 9.7, 11.0, 12.0], "HSE06-D3(BJ)": [6.8, 9.0, 10.4, 11.5], "spread": [2.7, 2.1, 1.8, 1.5]}}, "log10_share_of_sites_taken_if_it_did_not_react": {"r²SCAN+rVV10": [-3.8, -5.8, -7.1, -8.0], "rev-vdW-DF2": [-5.2, -6.9, -8.1, -8.9], "optB88-vdW": [-3.4, -5.5, -6.8, -7.8], "HSE06-D3(BJ)": [-2.6, -4.8, -6.3, -7.3], "spread": [2.6, 2.1, 1.8, 1.6]}}, "reactions": [{"equation": "O–H* + MoO₂Cl₂ → O–MoO₂Cl* + HCl", "vibrations": "calculated", "over_its_transition_state_from_the_bound_molecule": {"log10_prefactor_per_second_at_250_C": 12.9, "arrhenius_activation_energy_eV_at_250_C": {"r²SCAN+rVV10": 0.57, "rev-vdW-DF2": 0.56, "optB88-vdW": 0.59, "HSE06-D3(BJ)": 0.63}, "log10_rate_constant_per_second": {"r²SCAN+rVV10": [6.0, 7.3, 8.2, 8.9], "rev-vdW-DF2": [6.2, 7.4, 8.3, 9.0], "optB88-vdW": [5.9, 7.2, 8.1, 8.8], "HSE06-D3(BJ)": [5.4, 6.8, 7.8, 8.5], "spread": [0.8, 0.6, 0.5, 0.5]}}, "log10_reverse_rate_constant_per_second": {"r²SCAN+rVV10": [10.8, 10.9, 11.0, 11.0], "rev-vdW-DF2": [10.7, 10.8, 10.9, 11.0], "optB88-vdW": [10.3, 10.5, 10.7, 10.8], "HSE06-D3(BJ)": [10.2, 10.4, 10.5, 10.7], "spread": [0.6, 0.5, 0.5, 0.3]}, "desorption_of_its_by_product": "at once", "log10_chance_that_a_colliding_molecule_reacts_before_it_leaves": {"r²SCAN+rVV10": [-2.0, -2.6, -3.0, -3.3], "rev-vdW-DF2": [-3.3, -3.7, -3.9, -4.1], "optB88-vdW": [-1.8, -2.5, -2.9, -3.2], "HSE06-D3(BJ)": [-1.4, -2.2, -2.6, -2.9], "spread": [1.9, 1.5, 1.3, 1.2]}, "log10_rate_per_site_per_second_if_it_were_the_only_reaction": {"r²SCAN+rVV10": [2.2, 1.6, 1.1, 0.9], "rev-vdW-DF2": [0.9, 0.5, 0.3, 0.1], "optB88-vdW": [2.4, 1.7, 1.3, 1.0], "HSE06-D3(BJ)": [2.8, 2.0, 1.5, 1.2], "spread": [1.9, 1.5, 1.2, 1.1]}}, {"equation": "Si–H* + MoO₂Cl₂ → Si–(MoO₂Cl₂·H)*", "note": "By r²SCAN+rVV10 at 150 °C its product mostly falls back, so its rate rests on the assumed further step, and would be higher if that is quicker.", "vibrations": "calculated and estimated", "over_its_transition_state_from_the_bound_molecule": {"log10_prefactor_per_second_at_250_C": 12.9, "log10_rate_constant_per_second": {"r²SCAN+rVV10": [1.7, 3.8, 5.3, 6.3], "rev-vdW-DF2": [2.6, 4.5, 5.9, 6.9], "optB88-vdW": [2.1, 4.2, 5.6, 6.6], "HSE06-D3(BJ)": [1.3, 3.5, 5.0, 6.1], "spread": [1.3, 1.0, 0.9, 0.8]}}, "log10_rate_per_site_per_second_if_it_were_the_only_reaction": {"r²SCAN+rVV10": [-3.6, -5.6, -7.0, -8.0], "rev-vdW-DF2": [-5.0, -6.8, -8.0, -8.8], "optB88-vdW": [-3.2, -5.4, -6.8, -7.8], "HSE06-D3(BJ)": [-1.8, -4.0, -5.7, -6.8], "spread": [3.2, 2.8, 2.3, 2.0]}}, {"equation": "O–H* + MoO₂Cl₂ → O–MoOCl₂(OH)*", "note": "An approximate top stands in for its transition state, so its rate is rough. By r²SCAN+rVV10 at 150 °C its product mostly falls back, so its rate rests on the assumed further step, and would be higher if that is quicker.", "vibrations": "calculated and estimated", "over_its_transition_state_from_the_bound_molecule": {"log10_prefactor_per_second_at_250_C": 12.4, "log10_rate_constant_per_second": {"r²SCAN+rVV10": [1.1, 3.3, 4.7, 5.8], "rev-vdW-DF2": [1.3, 3.4, 4.9, 5.9], "optB88-vdW": [0.9, 3.1, 4.6, 5.7], "HSE06-D3(BJ)": [-0.9, 1.6, 3.4, 4.6], "spread": [2.2, 1.8, 1.5, 1.3]}}, "log10_rate_per_site_per_second_if_it_were_the_only_reaction": {"r²SCAN+rVV10": [-3.2, -5.2, -6.7, -7.7], "rev-vdW-DF2": [-4.3, -6.1, -7.4, -8.3], "optB88-vdW": [-2.9, -4.8, -6.3, -7.4], "HSE06-D3(BJ)": [-3.5, -4.7, -6.2, -7.3], "spread": [1.4, 1.4, 1.2, 1.0]}}, {"equation": "MoO₂Cl₂ → MoOCl₂(H)* + O*, with what it took from the face in brackets", "vibrations": "calculated and estimated", "over_its_transition_state_from_the_bound_molecule": {"log10_prefactor_per_second_at_250_C": 12.9, "log10_rate_constant_per_second": {"r²SCAN+rVV10": [-0.6, 2.0, 3.7, 5.0], "rev-vdW-DF2": [-0.8, 1.8, 3.6, 4.9], "optB88-vdW": [-1.0, 1.6, 3.4, 4.8], "HSE06-D3(BJ)": [0.3, 2.7, 4.4, 5.6], "spread": [1.3, 1.1, 1.0, 0.8]}}, "log10_rate_per_site_per_second_if_it_were_the_only_reaction": {"r²SCAN+rVV10": [-4.4, -3.8, -3.4, -3.0], "rev-vdW-DF2": [-6.0, -5.1, -4.5, -4.0], "optB88-vdW": [-4.5, -3.9, -3.4, -3.1], "HSE06-D3(BJ)": [-2.2, -2.1, -1.9, -1.8], "spread": [3.8, 3.0, 2.6, 2.2]}}]}, "run_times": ["placing of the adsorbate's starts, by geometry alone: 2 s on 4 vCPUs (AMD EPYC).", "relaxations with a learned potential, and not DFT, 2 runs (89 atoms): 2 to 31 s each on one shared H100.", "anneals by molecular dynamics, and relaxations with a learned potential, and not DFT, 5 runs (87 to 89 atoms): 44 to 72 s each on one shared H100.", "search for poses with the learned potential PET-MAD-S 1.6.0 and D3 (89 atoms): 1,157 s on 16 vCPUs (AMD EPYC).", "r²SCAN+rVV10 relaxation, with the learned potential PET-MAD choosing the steps, 15 runs (84 to 89 atoms): 39 to 395 s each on 16 vCPUs (AMD EPYC, Intel Xeon).", "r²SCAN+rVV10 single point, with a search for lower electronic states, 26 runs (84 to 89 atoms): 56 to 444 s each on 16 vCPUs (AMD EPYC, Intel Xeon).", "r²SCAN+rVV10 relaxation of a molecule in the DFT code, with the learned potential PET-MAD choosing the steps, 2 runs (2 to 5 atoms): 22 to 33 s each on 8 vCPUs (AMD EPYC, Intel Xeon).", "r²SCAN+rVV10 single point of a molecule in the DFT code, with a search for lower electronic states, 2 runs (2 to 5 atoms): 16 to 33 s each on 8 vCPUs (AMD EPYC).", "search for the step's paths with the learned potential PET-MAD and D3(BJ), 5 runs (89 atoms): 1,645 to 2,786 s each on 16 vCPUs (AMD EPYC).", "first guesses at the step's saddles with the learned potential PET-MAD and D3(BJ), 5 runs (89 atoms): 152 to 342 s each on 16 vCPUs (AMD EPYC, Intel Xeon).", "searches for saddles and their ends with a learned potential, and not DFT, 15 runs (89 atoms): 26 to 379 s each on one shared H100.", "turning groups about their bonds, with no energies, 5 runs: 2 s each on 4 vCPUs (AMD EPYC).", "checks of the proposed structures with the learned potential PET-MAD and D3(BJ), 5 runs (89 atoms): 122 to 251 s each on 8 vCPUs (AMD EPYC).", "r²SCAN+rVV10 search for saddles and their ends in the DFT code, with the learned potential PET-MAD choosing the steps, 5 runs (89 atoms): 820 to 2,580 s each on 32 vCPUs (AMD EPYC, Intel Xeon).", "rev-vdW-DF2 single point of a molecule in the DFT code, with a search for lower electronic states, 2 runs (2 to 5 atoms): 16 to 79 s each on 8 vCPUs (AMD EPYC, Intel Xeon).", "optB88-vdW single point of a molecule in the DFT code, with a search for lower electronic states, 2 runs (2 to 5 atoms): 15 to 123 s each on 8 vCPUs (AMD EPYC, Intel Xeon).", "HSE06-D3(BJ) single point of a molecule in the DFT code, with a search for lower electronic states, 2 runs (2 to 5 atoms): 23 to 131 s each on 8 vCPUs (AMD EPYC, Intel Xeon).", "rev-vdW-DF2 single point, with a search for lower electronic states, 3 runs (84 to 89 atoms): 100 to 152 s each on 16 vCPUs (AMD EPYC, Intel Xeon).", "optB88-vdW single point, with a search for lower electronic states, 3 runs (84 to 89 atoms): 38 to 205 s each on 16 vCPUs (AMD EPYC, Intel Xeon).", "HSE06-D3(BJ) single point, with a search for lower electronic states, 3 runs (84 to 89 atoms): 237 to 466 s each on 16 vCPUs (AMD EPYC, Intel Xeon).", "rev-vdW-DF2 single points on 3 structures in the DFT code, with a search for lower electronic states, 3 runs (89 atoms): 216 to 853 s each on 16 vCPUs (AMD EPYC, Intel Xeon).", "optB88-vdW single points on 3 structures in the DFT code, with a search for lower electronic states, 3 runs (89 atoms): 312 to 840 s each on 16 vCPUs (AMD EPYC, Intel Xeon).", "HSE06-D3(BJ) single points on 3 structures in the DFT code, with a search for lower electronic states, 3 runs (89 atoms): 1,062 to 1,537 s each on 16 vCPUs (AMD EPYC).", "rev-vdW-DF2 single points on 4 structures in the DFT code, with a search for lower electronic states (89 atoms): 213 s on 16 vCPUs (AMD EPYC).", "optB88-vdW single points on 4 structures in the DFT code, with a search for lower electronic states (89 atoms): 221 s on 16 vCPUs (AMD EPYC).", "HSE06-D3(BJ) single points on 4 structures in the DFT code, with a search for lower electronic states (89 atoms): 1,428 s on 16 vCPUs (AMD EPYC).", "r²SCAN+rVV10 force constants by finite differences in the DFT code, 9 runs (84 to 89 atoms): 153 to 1,804 s each on 16 vCPUs (AMD EPYC, Intel Xeon).", "r²SCAN+rVV10 force constants by finite differences in the DFT code, 2 runs (2 to 5 atoms): 58 to 143 s each on 8 vCPUs (AMD EPYC, Intel Xeon).", "single points of a molecule or a capped cluster in HSE06-D3(BJ), ωB97M-V, r²SCAN+rVV10, in a triple-zeta basis, in the DFT code, 7 runs (2 to 18 atoms): 4 to 46 s each on 8 vCPUs (AMD EPYC, Intel Xeon).", "CCSD(T) of a molecule or a capped cluster in a triple-zeta basis, with MP2 in a quadruple-zeta one, in the DFT code, 2 runs (2 to 13 atoms): 5 to 82 s each on 8 vCPUs (Intel Xeon).", "CCSD(T) of a molecule or a capped cluster in a triple-zeta basis, with MP2 in a quadruple-zeta one, in the DFT code (5 atoms): 24 s on 16 vCPUs (AMD EPYC).", "CCSD(T) of a molecule or a capped cluster in a triple-zeta basis, with MP2 in a quadruple-zeta one, in the DFT code, 4 runs (16 to 18 atoms): 40 to 402 s each on 32 vCPUs (AMD EPYC, Intel Xeon)."]}